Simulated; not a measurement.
{"formula": "Sc4Te4Se", "space_group": "C2/m", "property": "surface energy and work function", "of": {"face": "(1 0 1)", "termination": "Sc4Te4Se, with Sc4Te4Se at 2.85 Å beneath it as cut"}, "method": {"name": "r²SCAN+rVV10 on a slab", "program": "dft", "known_error": "In our r²SCAN tests, work functions were 0.2 eV too low on average and up to 0.7 (37 faces of 16 crystals), and five elements' mean surface energies within 21% of measurement; compounds' are untested."}, "notes": ["The surface stress is rough: in our test on one face of a metal, it went from 0.8 to 1.9 N/m with the mesh and the thickness.", "The cut breaks 7.3 Sc–Te (2.86 to 2.92 Å) and 2.4 Sc–Se (2.78 Å) bonds per nm², for the two new faces together.", "The slab is bare and stoichiometric. A learned potential (PET-OMat) chose its cut and starting positions, from which r²SCAN+rVV10 relaxed it. A reconstruction may have been missed, and no other thickness was tried.", "The values leave out spin–orbit coupling."], "structure": {"cell": {"a": 13.486, "b": 4.03, "c": 9.951, "beta": 120.02}, "sites": [["Sc", "4i", 0.1933, 0, 0.2946], ["Sc", "4i", 0.4088, 0, 0.0919], ["Te", "4i", 0.1946, 0, 0.7972], ["Te", "4i", 0.4024, 0, 0.5967], ["Se", "2a", 0, 0, 0]], "relaxed_in": "r²SCAN+rVV10", "starting_structure": "a calculated one from the Alexandria database", "slab": {"atoms": 36, "thickness_A": 11.4, "surface_cell": {"a": 4.03, "b": 20.38, "gamma": 90.0}}}, "values": {"surface_energy_J_per_m2": 0.54, "work_function_eV": 3.94, "tensile_surface_stress_averaged_over_directions_N_per_m": 1.0, "outer_atoms_move_out_from_slab_middle_A": {"Sc": {"least": -0.29, "greatest": -0.17}, "Te": {"least": 0.06, "greatest": 0.66}, "Se": 0.04}}, "ground_state": {"method": "r²SCAN+rVV10", "program": "dft", "energy_above_hull_meV_per_atom": 33, "magnetic_order": "none"}, "run_times": {"this_property": ["The learned potential PET-OMat, first guess at the structure, which DFT may not use (9 atoms): 8 s on 4 vCPUs (AMD EPYC).", "The learned potential PET-OMat, screening and relaxations of candidate slabs, 3 runs (at most 112 atoms): from 40 s (1 face) to 3.1 min (18 faces) on 16 vCPUs (AMD EPYC), summing to 4.6 min.", "r²SCAN+rVV10 relaxation in a fixed cell, 3 runs (cell with vacuum): from 32 s (36 atoms, 18 k-points, 5 steps) to 80 s (36 atoms, 16 k-points, 4 steps) on 16 vCPUs, summing to 2.5 min.", "r²SCAN+rVV10 single point, 6 runs: from 19 s (9 atoms, 896 k-points) to 1.9 min (36 atoms, 36 k-points, cell with vacuum) on 16 vCPUs, summing to 6.6 min.", "Together these used 3.7 vCPU-hours.", "These runs were for 3 cuts of its faces together."]}}